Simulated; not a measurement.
{"property": "XPS core-level shifts at a defect", "host": "monoclinic HfO₂", "formula": "HfO2", "space_group": "P2_1/c", "defect": "Al on a site of Hf next to Sn on a site of Hf", "symbol": "Al_Hf–Sn_Hf(-1)", "charge": -1, "series": ["Core-level shifts of Al in monoclinic HfO₂", "Core-level shifts of Sn in monoclinic HfO₂", "Core-level shifts of the host's atoms around a guest on a site of Hf next to Sn on a site of Hf in monoclinic HfO₂"], "method": "Every value is calculated by DFT, and not measured, in the plane-wave PAW program VASP 6.6.1. The cell has 144 sites, on a lattice from r²SCAN in our DFT code, with one mean-value k-point, a cutoff of 410 eV and the PAW files Al_GW, Hf_sv_GW, O and Sn_d. The start is the lowest state of this charge in an earlier search of many sites, shapes and spins, in r²SCAN and HSE06. Its relaxation is in the meta-GGA r²SCAN, as a closed shell. That state's bonds, charges and core levels are used to choose at most three atoms, within 5.5 Å of the defect. On that structure, r²SCAN, the screened hybrid HSE06 and the GGA PBEsol give each one's binding energy as the difference of two total energies (ΔSCF), without and with a whole core hole. Its electron leaves the cell, the valence electrons relax, and the atoms and the other core electrons are held. The hole has no spin, and there is no spin–orbit coupling. Such an energy holds a constant of the PAW file, so only its shift is given, from a reference in the same supercell. Our own code aligns each cell with the perfect one by its far atoms' core levels, and takes out the potential of a charged defect's images, as Kumagai and Oba's point charges (Phys. Rev. B 89, 195205) in the crystal's calculated static permittivity. Bader charges are from critic2, with the smooth valence density summed in the whole density's basins, so they can differ from all-electron ones. The warm-ups start from neutral atoms' density, which in a charged cell draws a harmless warning from VASP's mixer (BRMIX).", "definitions": "A positive shift is to a higher binding energy. It's that between two peaks of one sample, with one Fermi level, in the limit of few defects. A defect that moves the Fermi level also moves all the peaks together, which isn't counted. A charged defect's own potential is counted, with no screening by free carriers or by a nearby defect of the other sign. The initial-state part is from the Kohn–Sham core level in the ground state, and the screening part is the rest, which is negative where the electrons screen the hole better than at the reference. The final state is the one that an SCF with a closed shell reached, and there are no satellites, widths or intensities. Few atoms lie beside a dilute defect, so a shift doesn't show that its peak could be seen. A small v is a vacancy.", "lab_check": "This method missed its lab check, whose mark was a mean miss of 25%. On 36 shifts of a host's atom with one or two known bonds changed, r²SCAN's mean miss was 0.63 eV, or 56% of the measured shifts' mean size (59% in HSE06 and 52% in PBEsol). Of the 34 that were measured at 0.3 eV or more, it gave 33 the right sign and 1 almost no shift, but it gave the smaller shift of Si–H in silicon the wrong sign. All are lines of O, C, Si, Ge or As, so no metal's line was checked, and none was measured at a lone defect in a bulk crystal. They are of the same bond at a surface, at an interface or in a film, where its strain, screening and charge differ. Our shift was too large in 13 of the 14 where our defect was charged (mostly O–H), and too small in 15 of the 22 where it was neutral. On 6 shifts between two forms of a guest, mostly in heavily doped or implanted samples, r²SCAN's mean miss was 2.55 eV (89%), with every sign right. Most of that miss is from two shifts in SiO₂ between forms of opposite charge, which it made about 2.5 times too large.", "known_error": "In our tests in r²SCAN, a cell about twice as large moved 35 shifts at 16 charged defects by a mean 0.02 eV (1.5% of their mean size) and at most 0.08, and 12 shifts at 6 neutral ones by a mean 0.04 eV (6%) and at most 0.15, at a deep defect in silicon. A cutoff of 600 eV with harder PAW files for the light elements moved 20 shifts by a mean 0.01 eV (0.7%). Like atoms' core levels in the perfect cells differ by up to 0.04 eV, and mostly by under 0.01, so a shift of under 0.1 eV means little. Searching 61 defects again, with three times the random moves, found a lower state at 7 of their 183 stable charges (4%).", "notes": ["In our tests on a few gas molecules, the frozen core of this PAW file for Al put two Al 2p shifts a mean 0.15 eV (12%) off all-electron ΔSCF's in PySCF."], "lines": [{"line": "Al 2p", "atom": "Al1", "which": "the defect's own Al", "neighbours_in_r²SCAN": "6 O at 1.85 to 2.10 Å", "Bader_charge_in_r²SCAN_e": 2.52, "against": "the line of Al_Hf(-1) in the same crystal", "shift_eV": {"r²SCAN": -0.05, "HSE06": -0.05, "PBEsol": -0.05}, "agreement_between_methods": "The three methods agree that it's within 0.1 eV of zero. They span 0.00 eV.", "parts_in_r²SCAN_eV": {"initial_state": -0.05, "screening": 0.0}, "alignment_and_images_included_in_r²SCAN_eV": 0.04, "reference_sites_in_r²SCAN": [{"neighbours": "6 O at 1.85 to 2.12 Å", "Bader_charge_e": 2.52}]}, {"line": "Sn 3d", "atom": "Sn2", "which": "the defect's own Sn", "neighbours_in_r²SCAN": "7 O at 2.04 to 2.60 Å", "Bader_charge_in_r²SCAN_e": 2.53, "against": "the line of Sn_Hf(0) in the same crystal", "shift_eV": {"r²SCAN": -0.1, "HSE06": -0.1, "PBEsol": -0.11}, "agreement_between_methods": "The three methods don't settle the sign, as at least one is within 0.1 eV of zero. They span 0.01 eV, or 10% of their mean size.", "parts_in_r²SCAN_eV": {"initial_state": -0.09, "screening": -0.01}, "alignment_and_images_included_in_r²SCAN_eV": -0.25, "reference_sites_in_r²SCAN": [{"neighbours": "7 O at 2.04 to 2.39 Å", "Bader_charge_e": 2.56}]}, {"line": "O 1s", "atom": "O4", "which": "the O whose bonds the defect changes most, or one of several such, which is on or near a site of its own, 1.9 Å from the nearest part of the defect", "neighbours_in_r²SCAN": "1 Al at 1.92 Å, 1 Sn at 2.07 Å and 1 Hf at 2.14 Å", "Bader_charge_in_r²SCAN_e": -1.4, "against": "the line of O on the same kind of site in the perfect crystal", "shift_eV": {"r²SCAN": -0.31, "HSE06": -0.33, "PBEsol": -0.32}, "shift_from_the_mean_line_of_all_its_sites_eV": {"r²SCAN": -0.55, "HSE06": -0.59, "PBEsol": -0.56}, "agreement_between_methods": "The three methods agree on the sign. They span 0.02 eV, or 6% of their mean size.", "parts_in_r²SCAN_eV": {"initial_state": -0.32, "screening": 0.01}, "alignment_and_images_included_in_r²SCAN_eV": -0.23, "reference_sites_in_r²SCAN": [{"share": 0.5, "neighbours": "4 Hf at 2.14 to 2.25 Å", "Bader_charge_e": -1.35, "shift_from_the_mean_eV": 0.24}, {"is_this_atom's": true, "share": 0.5, "neighbours": "3 Hf at 2.04 to 2.14 Å", "Bader_charge_e": -1.29, "shift_from_the_mean_eV": -0.24}]}], "structure_in_r²SCAN": {"shape": "One Al lies on a 7-fold site of Hf, with 6 O at 1.85 to 2.10 Å. One Sn lies on a 7-fold site of Hf, with 7 O at 2.04 to 2.60 Å. Those two atoms are 3.71 Å apart.", "largest_force_eV_per_Å": 0.03, "triplet_above_the_closed_shell_at_this_structure_and_k_point_eV": 4.32, "nearest_and_most_shifted_atoms": {"columns": "atom, x, y and z (Å from the defect's middle), Bader charge (e), and initial-state shift (eV; Al 2p, Hf 4f, O 1s and Sn 3d) from its own site in the perfect crystal, or for one of the defect's own atoms from its reference", "rows": ["Al1 -1.303 -1.272 0.349 +2.52 -0.05", "Sn2 1.304 1.272 -0.349 +2.53 -0.09", "O3 0.255 -2.267 0.470 -1.39 -0.44", "O4 -0.439 0.173 -0.572 -1.40 -0.32", "O5 -0.675 -0.547 2.024 -1.37 -0.40", "O6 0.311 2.860 0.470 -1.29 +0.03", "O7 -2.906 -0.142 1.039 -1.42 -0.50", "O8 -2.062 -2.472 -1.170 -1.42 -0.46", "O9 0.648 2.052 -2.164 -1.30 -0.08", "O10 2.108 0.015 1.108 -1.33 +0.17", "O11 -2.445 -2.704 1.368 -1.40 -0.33", "O12 2.514 -0.150 -1.481 -1.34 +0.03", "O13 2.961 2.475 -1.206 -1.35 -0.17", "O14 2.674 2.547 1.463 -1.33 -0.54", "O15 -2.754 0.035 -1.677 -1.30 -0.86", "Hf16 1.025 -1.608 2.340 +2.64 -0.24", "Hf17 -1.076 0.925 -2.469 +2.63 -0.42", "Hf18 -3.210 -1.569 -2.862 +2.64 -0.38"]}, "references": {"Al_Hf(-1)": "One Al lies on a 7-fold site of Hf, with 6 O at 1.85 to 2.12 Å.", "Sn_Hf(0)": "One Sn lies on a 7-fold site of Hf, with 7 O at 2.04 to 2.39 Å."}, "primitive_cell_Å": ["5.1136 0.0000 -0.0068", "0.0000 5.1816 0.0000", "-0.8647 0.0000 5.2237"], "supercell_matrix": [[-1, 2, -1], [1, 2, 1], [2, -1, -1]], "nearest_image_Å": 12.4}, "run_times": ["r²SCAN relaxation in VASP, with core levels and a triplet's single point, 3 runs (144 atoms): 535 to 1,025 s each on 16 vCPUs (AMD EPYC).", "r²SCAN relaxation of the perfect cell in VASP, with core levels and Bader charges (144 atoms): 341 s on 16 vCPUs (AMD EPYC).", "r²SCAN single point in VASP, and its Bader charges in critic2, 4 runs (144 atoms): 180 to 274 s each on 16 vCPUs (AMD EPYC, Intel Xeon).", "r²SCAN single points without a core hole and with each, in VASP, from a semilocal warm-up, 4 runs (144 atoms): 285 to 1,181 s each on 16 vCPUs (AMD EPYC, Intel Xeon).", "HSE06 single point without a core hole, in VASP, from a semilocal warm-up, 4 runs (144 atoms): 1,096 to 1,899 s each on 16 vCPUs (AMD EPYC, Intel Xeon).", "HSE06 single point with a core hole, in VASP, from a semilocal warm-up, 7 runs (144 atoms): 1,254 to 1,938 s each on 16 vCPUs (AMD EPYC, Intel Xeon).", "PBEsol single points without a core hole and with each, in VASP, from a semilocal warm-up, 4 runs (144 atoms): 199 to 845 s each on 16 vCPUs (AMD EPYC).", "PBEsol single point without a core hole, in VASP, from a semilocal warm-up (144 atoms): 222 s on 16 vCPUs (AMD EPYC)."]}